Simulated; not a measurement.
{"formula": "Y2Pd3Al", "space_group": "P6_3/mmc", "property": "Bader charges", "method": {"name": "r²SCAN, with Bader's analysis of the density", "program": "our DFT code", "known_error": "In our tests on over 100 crystals, our DFT code's and VASP's mean charges of an element differed by 0.01 e in the median, and by about 0.3 e at most, in perchlorates, where our DFT code's match a calculation with all the electrons."}, "notes": ["A Bader charge is not an oxidation state: in a salt it's usually smaller, and in an alloy it also counts how the atoms share the space.", "Our own script averages the atoms' charges, and gives any maximum of the density on a bond between two like atoms of a non-metal or metalloid to those atoms.", "Electrons between the atoms, as in an electride, count as an atom's unless the density has a maximum there."], "values": {"mean_charges_e": {"Y": 1.61, "Pd": -1.42, "Al": 1.04}, "mean_basin_volumes_Å3": {"Y": 15.6, "Pd": 23.2, "Al": 11.4}}, "structure": {"cell": {"a": 5.583, "c": 8.309}, "sites": [["Y", "4f", "1/3", "2/3", 0.0566], ["Pd", "6h", 0.8326, 0.6652, 0.25], ["Al", "2a", 0, 0, 0]], "relaxed_in": "r²SCAN", "starting_structure": "a calculated one from the Alexandria database"}, "ground_state": {"method": "r²SCAN", "program": "our DFT code", "energy_above_hull_meV_per_atom": 49, "magnetic_order": "none"}, "run_times": {"this_property": ["Our DFT code, r²SCAN single point with Bader charges (12 atoms, 486 k-points): 34 s on 4 vCPUs (AMD EPYC)."]}}